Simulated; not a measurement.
{"formula": "Cu2GaAlTe4", "space_group": "I-4", "property": "point defect", "of": {"defect": "N on Te's site"}, "method": {"name": "r²SCAN+rVV10 supercell at one k-point, searched from several starting structures in PBEsol, corrected for its size, and set against HSE06's band edges", "program": "VASP 6.6.1, with our DFT code for the band edges and the permittivity, and pydefect 0.10.1 for the correction", "known_error": "Twenty-four acceptors' levels were 0.26 eV from measured ones on average, and mostly too deep; formation energies were 0.5 eV off for Schottky and Frenkel pairs, nearly all in halides, and a like calculation of neutral oxygen vacancies was 0.8 eV off."}, "notes": ["Charges from +1 to −1 were calculated, in a supercell of 48 atoms whose images lie 11.2 Å apart. There, at one mean-value k-point, away from Γ, VASP relaxed six defect structures with PBEsol, and then, with r²SCAN+rVV10, the best at each charge that the defect held. A relaxation stops, often at its first step in the second functional, once it is predicted to gain under 4 meV more in the first or 8 meV in the second, and that gain is counted. One that runs out of steps may have up to 50 meV left. The size correction (after Kumagai and Oba) uses a static permittivity of 11.4 to 12.0 by axis.", "N₂ is taken as no richer than at 1000 K and 1 bar, and all else is at 0 K.", "Only the nearest neighbours are listed, so longer bonds may be left out.", "The remaining notes are on the crystal's structure and ground state.", "r²SCAN+rVV10 puts Cu's and Ag's filled d levels too high, so such a compound's gap is typically 0.6 to 1.1 eV too narrow, and can close.", "With spin–orbit coupling a gap in r²SCAN+rVV10 is usually too narrow, so it needn't be nearer the real one than the gap without."], "values": {"host_band_gap_eV": 1.59, "stable_charges": [0, -1], "transition_levels": [{"charges": "0/-1", "above_valence_band_eV": 0.04, "below_conduction_band_eV": 1.55, "kind": "shallow acceptor"}], "formation_energy_with_fermi_level_at_valence_band_top_eV": {"0": 3.64, "-1": 3.68}, "formation_energy_with_fermi_level_in_mid_gap_eV": 2.88, "growth_for_these_energies": {"favours_the_defect": "most", "chemical_potentials_from_elements_at_0_K_eV": {"N": -1.92, "Te": 0.0}, "in_equilibrium_with": ["solid AlN from the Materials Project", "solid Cu₂GaTe₃ from Alexandria"]}}, "structure": {"cell": {"a": 6.009, "c": 11.95}, "sites": [["Cu", "2a", 0, 0, 0], ["Cu", "2c", 0, 0.5, 0.25], ["Ga", "2b", 0, 0, 0.5], ["Al", "2d", 0, 0.5, 0.75], ["Te", "8g", 0.2395, 0.2497, 0.1253]], "relaxed_in": "r²SCAN+rVV10", "starting_structure": "a calculated one from the Open Quantum Materials Database"}, "ground_state": {"method": "r²SCAN+rVV10", "program": "our DFT code", "energy_above_hull_meV_per_atom": 1, "magnetic_order": "none"}, "notes_on_the_results": {"notes": ["Aligned by the mean electrostatic potential, HSE06's valence-band top lies 0.43 eV below r²SCAN+rVV10's, and its conduction-band bottom 0.17 eV above r²SCAN+rVV10's, whose gap is 0.98 eV with the supercell's settings. These values leave out spin–orbit coupling, which narrows the ground state's gap by 0.16 eV. Unless it is said below, a deep level stays put while those edges move, so its depth changes by that edge's shift.", "The level (0/−1) is shallow: no deeper state of its hole was found by a search that began in PBEsol, and a hydrogen-like model with a calculated band mass of 0.38 free-electron masses binds it by roughly 0.038 eV.", "At a charge of −1, it has 1 Al at 1.85 Å, 1 Ga at 1.94 Å and 2 Cu at 1.98 Å, where Te had 2 Cu at 2.56 Å, 1 Al at 2.63 Å and 1 Ga at 2.64 Å, and lies 0.3 Å off the site, and 2 Cu atoms have moved 0.8 Å towards the defect's site."]}, "run_times": {"this_property": ["Our DFT code, r²SCAN single point, 2 runs (8 atoms): 13 s (4×4×4 k-mesh) and 22 s (200 k-points) on 4 vCPUs.", "Our DFT code, r²SCAN single point with band energies, 3 runs (8 atoms): from 12 s (5×5×5 k-mesh, bands at 4 k-points) to 27 s (4×4×4 k-mesh, bands at 62 k-points) on 4 vCPUs (AMD EPYC), summing to 55 s.", "Our DFT code, HSE06 single point with band energies (8 atoms, 75 k-points, bands at 4 k-points): 96 s on 16 vCPUs (AMD EPYC).", "Our DFT code, r²SCAN DFPT Γ-point phonons, permittivity and Born charges with their ground state (8 atoms, 5×5×5 k-mesh, 8×8×8 k-mesh for the density and further k-points of its own for the field's response): 89 s on 16 vCPUs (AMD EPYC).", "pydefect, finite-size charge corrections, 5 runs: 2 to 3 s each on 4 vCPUs (Intel Xeon), summing to 11 s.", "Its runs, timed or not, include those on the perfect crystal, and any on an element, but not those behind its hull of competing phases."]}}